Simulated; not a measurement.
{"formula": "RbZn2(BO3)Cl2", "space_group": "R32", "property": "Bader charges", "method": {"name": "r²SCAN, with Bader's analysis of the density", "program": "our DFT code", "known_error": "In our tests on over 100 crystals, our DFT code's and VASP's mean charges of an element differed by 0.01 e in the median, and by about 0.3 e at most, in perchlorates, where our DFT code's match a calculation with all the electrons."}, "notes": ["A Bader charge is not an oxidation state: in a salt it's usually smaller, and in an alloy it also counts how the atoms share the space.", "Our own script averages the atoms' charges, and gives any maximum of the density on a bond between two like atoms of a non-metal or metalloid to those atoms.", "The remaining notes are on the crystal's structure and ground state.", "The gap in r²SCAN is typically 20 to 30% too narrow, by our tests."], "values": {"mean_charges_e": {"Rb": 0.88, "Zn": 1.32, "B": 2.42, "O": -1.49, "Cl": -0.73}, "mean_basin_volumes_Å3": {"Rb": 29.0, "Zn": 11.4, "B": 1.7, "O": 16.8, "Cl": 37.3}}, "structure": {"cell": {"a": 4.972, "c": 27.379}, "sites": [["Rb", "3a", 0, 0, 0], ["Zn", "6c", 0, 0, 0.1926], ["B", "3b", 0, 0, 0.5], ["O", "9e", 0.7236, 0, 0.5], ["Cl", "6c", 0, 0, 0.275]], "relaxed_in": "r²SCAN", "starting_structure": "a calculated one from the Open Quantum Materials Database"}, "ground_state": {"method": "r²SCAN", "program": "our DFT code", "energy_above_hull_meV_per_atom": 0, "magnetic_order": "none"}, "repeats": [{"of": "Bader's analysis", "report": ["The program critic2 divided VASP's r²SCAN density of our DFT code's structure among the atoms by Bader's method.", "Bader charges, in e, as each element's mean: Rb +0.88, Zn +1.31, B +2.40, O −1.48 and Cl −0.73."]}], "notes_on_the_results": {"notes": ["The basins leave out 9% of the cell, where the density is under 0.001 electrons per bohr³."]}, "run_times": {"this_property": ["Our DFT code, r²SCAN single point with Bader charges (9 atoms, 242 k-points): 14 s on 4 vCPUs (AMD EPYC)."]}}